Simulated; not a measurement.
{"formula": "Rb4VBr6", "space_group": "R-3c", "property": "a calculation that gave no result", "of": {"calculation": "magnetocrystalline anisotropy", "settings": {"functional": "r2SCAN", "self-consistent": false}}, "method": {"name": "magnetocrystalline anisotropy, for the crystal as relaxed in r²SCAN+U+rVV10 (U = 1 eV on V)", "program": "dft"}, "notes": ["The remaining notes are on the crystal's structure and ground state.", "In our tests on five chlorides and bromides, the gap in r²SCAN with a U was up to 1.5 eV too narrow.", "r²SCAN+U+rVV10 can choose the wrong magnetic order, or give one to a crystal that really has none."], "caution": "The crystal's structure or ground state is in some doubt; see the notes after the results.", "structure": {"cell": {"a": 12.788, "c": 16.127}, "sites": [["Rb", "6a", 0, 0, 0.25], ["Rb", "18e", 0.3728, 0, 0.25], ["V", "6b", 0, 0, 0], ["Br", "36f", 0.0272, 0.1846, 0.4036]], "relaxed_in": "r²SCAN+U+rVV10 (U = 1 eV on V)", "starting_structure": "a guess, made by putting other elements into another crystal's structure, and relaxing or resizing it with learned potentials"}, "ground_state": {"method": "r²SCAN+U+rVV10", "program": "dft", "energy_above_hull_meV_per_atom": 1, "magnetic_order": "ferromagnetic", "kind_of_order_is_decided_in_this_method": false}, "notes_on_the_results": {"notes": ["The anisotropy is not settled, since the spins' response to spin–orbit coupling comes out unstable in second variation. Self-consistent runs, which don't need that response, weren't made. An unstable response may be the method's fault, or the calculated collinear order may be no minimum.", "The remaining notes are on the crystal's structure and ground state.", "The magnetic order is undecided, since the lowest states are too close to rank with confidence. The spins lie 7.9 Å or more apart and hardly couple, so they would be paramagnetic at all but the lowest temperatures.", "The gap depends on the order: in r²SCAN+U+rVV10 and on the same k-points, another state, with opposed spins and no net moment, has a gap that is 0.08 eV wider."]}, "run_times": {"this_calculation": ["r²SCAN single point with force-theorem magnetic anisotropy, stopped by an error, 3 runs (22 atoms, 3×3×3 k-mesh, spin-polarised): 83 s to 2.1 min each on 16 vCPUs (Intel Xeon), summing to 5.7 min.", "r²SCAN single point (22 atoms, 3×3×3 k-mesh, spin-polarised): 1.9 min on 4 vCPUs (Intel Xeon).", "pymatgen, Ewald sums of magnetic dipoles: 1 s on 4 vCPUs (AMD EPYC).", "Together these used 98 vCPU-minutes."]}}